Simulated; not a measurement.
{"formula": "Tl2MnBrCl3", "space_group": "Immm", "property": "refractive index and optical absorption", "method": {"name": "r²SCAN+U+rVV10 by independent particles, moved to HSE06's gap, without excitons, local fields, phonons or spin–orbit coupling", "program": "dft", "known_error": "We have no test on magnets, and in our tests on 54 other crystals with direct gaps over 1.2 eV, it missed the refractive index measured below the gap by 3% on average."}, "notes": ["In a magnet one shift for all transitions is crude, and those within an ion's own shell, which colour many such crystals, are missing. If p, d or f levels of Tl form a band edge, spin–orbit coupling mixes them, which can brighten a weak or forbidden transition, though not one that parity forbids, and can shrink the spread between polarisations.", "Spin–orbit coupling, which is left out, narrows the band gap by an estimated 0.29 eV, and may move the onsets by as much.", "The onsets share the error of HSE06's gap. In our tests on 44 magnetic insulators of 3d metals, HSE06 missed the measured gap, mostly an edge of absorption, by 0.7 eV on average, and was usually too wide.", "The remaining notes are on the crystal's structure and ground state.", "In our tests on five chlorides and bromides, the gap in r²SCAN with a U was up to 1.5 eV too narrow.", "With spin–orbit coupling a gap in r²SCAN+U+rVV10 is usually too narrow, so it needn't be nearer the real one than the gap without.", "r²SCAN+U+rVV10 can choose the wrong magnetic order, or give one to a crystal that really has none."], "values": {"refractive_index_at_long_wavelengths": 1.99, "electronic_permittivity": 3.95, "refractive_index_at_589_nm": 2.05, "refractive_index_at_589_nm_by_polarisation": {"along a": 2.04, "along b": 2.01, "along c": 2.09}, "birefringence_at_long_wavelengths": 0.064, "birefringence_at_589_nm": 0.074, "abbe_number": 23, "onset_of_direct_absorption_at_1_per_μm_eV": 4.53, "onset_above_band_gap_eV": 0.33, "onset_of_direct_absorption_at_10_per_μm_eV": 4.93, "direct_absorption_at_589_nm_per_μm": 0, "efficiency_of_an_ideal_solar_cell_0.5_μm_thick_by_direct_absorption_percent": 0.0}, "structure": {"cell": {"a": 4.968, "b": 5.244, "c": 15.7}, "sites": [["Tl", "4i", 0, 0, 0.3558], ["Mn", "2a", 0, 0, 0], ["Br", "2d", 0.5, 0, 0.5], ["Cl", "2b", 0, 0.5, 0.5], ["Cl", "4i", 0, 0, 0.1601]], "relaxed_in": "r²SCAN+U+rVV10 (U = 1.7 eV on Mn)", "starting_structure": "a calculated one from the Alexandria database"}, "ground_state": {"method": "r²SCAN+U+rVV10", "program": "dft", "energy_above_hull_meV_per_atom": 64, "magnetic_order": "antiferromagnetic"}, "notes_on_the_results": {"notes": ["Every transition is moved up by 0.66 eV, which makes the least direct gap 4.30 eV, as in HSE06. The band gap in HSE06 is 4.20 eV, and without phonons nothing is absorbed between the two.", "The transition across r²SCAN+U+rVV10's least direct gap is weak: its Kane energy 2|p|²/m is 0.36 eV, as a mean over polarisations (1.1 along a, 0.00 along b and 0.00 along c). The first transition at that point whose mean Kane energy is 1 eV or more lies 0.64 eV higher.", "Some polarisation reaches 1 per μm at 4.31 eV, and at 4.85 eV all of them do, a spread of 0.54 eV. By axis, it is first reached at 4.31 eV along a, 4.85 eV along b and 4.53 eV along c. In between, the strongest absorption falls back to 1.6 per μm, at 4.53 eV.", "Up to 11 eV, the mean ε₂, smoothed by 0.1 eV, has peaks of 9.3 at 6.6 eV and 2.8 at 10.5 eV."]}, "run_times": {"this_property": ["HSE06 single point with band energies (14 atoms, 20 k-points, bands at 6 k-points, spin-polarised): 73 s on 16 vCPUs (Intel Xeon).", "r²SCAN+U+rVV10 single point with independent-particle optics (14 atoms, 90 k-points, 152 bands, k·p interpolation between the k-points, spin-polarised): 76 s on 16 vCPUs (Intel Xeon).", "r²SCAN+U+rVV10 single point with independent-particle optics (14 atoms, 90 k-points, 1 k-point for the optics, 46 empty bands, spin-polarised): 35 s on 16 vCPUs (Intel Xeon).", "Together these used 49 vCPU-minutes."]}}